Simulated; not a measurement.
{"formula": "AgPb2Br5", "space_group": "C2/c", "property": "Seebeck coefficient against doping and temperature", "of": {"carriers": "holes"}, "method": {"name": "Boltzmann equation at a constant relaxation time, on r²SCAN's bands with spin–orbit coupling and without rVV10", "program": "The DFT code and BoltzTraP2 26.3.1", "known_error": "In our only tests with gaps over 1 eV in r²SCAN, on three oxides and TiCoSb, whose gaps reach 2.2 eV, it fell short of all 14 measured coefficients, typically by a third. Our checks add no k-points between the lines that a note describes, so a value can occasionally be off by several times what they show, above all where many bands cross near an edge, as in a supercell."}, "notes": ["Each mass is that of one parabolic band with as many holes and the same conductivity or Seebeck coefficient.", "While one sign of carrier conducts, the coefficient depends on how the relaxation time changes with energy, and not on its length. The second set of values has scattering in proportion to the density of states, which in doped crystals missed measurements by more, nearly always falling short, and sometimes had the wrong sign.", "The highest power factor is sought among the dopings of 10¹⁷ to 10²¹ per cm³ that give the coefficient the carriers' own sign, and leave the Fermi level within 0.5 eV of the gap.", "Doping only moves the Fermi level in the static crystal's bands, which is crude at 10²¹ per cm³. Phonon drag and polarons are left out, and whether the crystal can be so doped or so heated isn't calculated.", "The remaining notes are on the crystal's structure and ground state.", "r²SCAN+rVV10 puts Cu's and Ag's filled d levels too high, so such a compound's gap is typically 1 to 2 eV too narrow, and can close.", "With spin–orbit coupling a gap in r²SCAN+rVV10 is usually too narrow, so it needn't be nearer the real one than the gap without."], "caution": "Some of these results are doubtful; see the notes after them.", "structure": {"cell": {"a": 16.569, "b": 7.035, "c": 7.978, "beta": 96.23}, "sites": [["Ag", "4c", 0.25, 0.25, 0], ["Pb", "8f", 0.1041, 0.231, 0.566], ["Br", "4e", 0, 0.0761, 0.25], ["Br", "8f", 0.0873, 0.3811, 0.9235], ["Br", "8f", 0.2212, 0.0876, 0.3176]], "relaxed_in": "r²SCAN+rVV10", "starting_structure": "a measured one from the Crystallography Open Database"}, "values": {"net_doping_per_cm3": [1e+18, 1e+19, 1e+20, 1e+21], "seebeck_coefficient_microvolt_per_K": {"300 K": [555, 357, 160, 27], "600 K": [616, 417, 220, 56], "900 K": [654, 456, 259, 82]}, "seebeck_coefficient_with_scattering_by_density_of_states_microvolt_per_K": {"300 K": [548, 350, 154, -22], "600 K": [599, 401, 201, -2], "900 K": [626, 427, 227, 26]}, "seebeck_coefficient_by_axis_microvolt_per_K": {"best conducting": {"300 K": [556, 357, 161, 25], "600 K": [615, 417, 219, 52], "900 K": [653, 454, 257, 77]}, "second": {"300 K": [555, 356, 160, 22], "600 K": [614, 415, 218, 47], "900 K": [650, 452, 254, 71]}, "third": {"300 K": [501, 306, 171, 242], "600 K": [944, 746, 553, null], "900 K": [null, null, null, null]}}, "conductivity_over_relaxation_time_1e18_per_ohm_m_s": {"300 K": [0.027, 0.27, 2.7, 20], "600 K": [0.025, 0.25, 2.5, 18], "900 K": [0.022, 0.22, 2.2, 16]}, "conductivity_over_relaxation_time_by_axis_1e18_per_ohm_m_s": {"best conducting": {"300 K": [0.044, 0.44, 4.4, 32], "600 K": [0.041, 0.41, 4.0, 29], "900 K": [0.036, 0.36, 3.5, 25]}, "second": {"300 K": [0.038, 0.38, 3.7, 26], "600 K": [0.035, 0.35, 3.4, 23], "900 K": [0.03, 0.3, 2.9, 20]}, "third": {"300 K": [6.9e-05, 0.00065, 0.0044, 1.1], "600 K": [0.00021, 0.0022, 0.026, null], "900 K": [null, null, null, null]}}, "undoped_seebeck_coefficient_microvolt_per_K": {"900 K": 399}, "undoped_seebeck_coefficient_with_scattering_by_density_of_states_microvolt_per_K": {"900 K": 806}, "undoped_seebeck_coefficient_by_axis_microvolt_per_K": {"best conducting": {"900 K": 568}, "second": {"900 K": 742}, "third": {"900 K": -1005}}, "undoped_conductivity_over_relaxation_time_1e18_per_ohm_m_s": {"900 K": 0.00024}, "undoped_conductivity_over_relaxation_time_by_axis_1e18_per_ohm_m_s": {"best conducting": {"900 K": 0.00035}, "second": {"900 K": 0.00027}, "third": {"900 K": 0.00011}}, "undoped_carriers_of_each_sign_per_cm3": {"900 K": 7600000000000000.0}, "fermi_level_below_the_valence_band_top_eV": {"300 K": [-0.11, -0.05, 0.02, 0.25], "600 K": [-0.27, -0.14, -0.01, 0.22], "900 K": [-0.44, -0.26, -0.07, 0.2]}, "conductivity_mass_in_electron_masses": {"300 K": [1.0, 1.0, 1.0, 1.4], "600 K": [1.1, 1.1, 1.1, 1.6], "900 K": [1.3, 1.3, 1.3, 1.8]}, "seebeck_mass_in_electron_masses": {"300 K": [1.6, 1.6, 1.5, 0.91], "600 K": [1.3, 1.3, 1.2, 0.94], "900 K": [1.2, 1.2, 1.1, 0.96]}, "highest_power_factor_over_relaxation_time_1e10_W_per_m_K2_s": {"300 K": 7.0, "600 K": 13, "900 K": 17}, "doping_at_that_power_factor_per_cm3": {"300 K": 9e+19, "600 K": 2e+20, "900 K": 3e+20}, "seebeck_coefficient_at_that_power_factor_microvolt_per_K": {"300 K": 170, "600 K": 175, "900 K": 179}, "gap_of_these_bands_eV": 1.73}, "ground_state": {"method": "r²SCAN+rVV10", "program": "dft", "energy_above_hull_meV_per_atom": 0, "magnetic_order": "none"}, "notes_on_the_results": {"notes": ["The bands have a gap of 1.73 eV, against a gap of 2.34 eV without spin–orbit coupling.", "Within 0.3 eV of their top, the valence bands have maxima at the zone-boundary point k = (1, 0, 0) (one valley) and at the zone-boundary point k = (0.5, 0.5, −0.5) (2 valleys, 0.28 eV lower). Here k is in the reciprocal axes of the conventional cell. Valleys with a barrier of under 15 meV between them count as one. Where two bands cross, the interpolation can make the crossing look like a valley.", "The sums count the calculated bands' states within 1.2 eV of the band edges, with BoltzTraP2's limit on the Fermi function's argument (fd._FD_XMAX) set to 60. For the second set, our script finds the mean squared velocity at each energy in bins of 0.005 meV, on up to eight randomly shifted k-meshes.", "BoltzTraP2 interpolated the bands from 647 k-points that symmetry leaves distinct, and misses further points near the edges by about 1 meV. The crystal's lattice planes lie up to 8.2 Å apart, so each k-point near a band edge was put on a line of 16 across the zone, at right angles to those planes. As a check, the sums were repeated with lines of half as many, and with a Fourier series that is smoother from one line to the next, each time with other random shifts. That changes the given tables of Seebeck coefficients and conductivities by 4% or less, with a coefficient's size taken as at least 86 μV/K and at most 500. Any that it changes by over 5%, or doesn't give, is null, as is an axis's coefficient wherever its conductivity is. So is any mass or power factor that rests on one, or itself changes by over 10%, or whose best doping isn't settled.", "The undoped values hang on the gap, and the coefficient above all on the assumption that electrons and holes have the same relaxation time. At 900 K they hold only for a perfect crystal, since a real one's defects can outnumber so few carriers. At 300 and 600 K so few carriers cross the gap that they aren't given.", "The values without an axis are for grains of all orientations side by side. In so low a symmetry the axes are the conductivity's principal ones, which are found anew at each doping and temperature. It can conduct under 5% as well along the third as it does at best, so the coefficient there is of little use."]}, "run_times": {"this_property": ["r²SCAN single point (16 atoms, 30 k-points): 13 s on 4 vCPUs (AMD EPYC).", "r²SCAN single point (16 atoms, 100 k-points): 11 s on 16 vCPUs (AMD EPYC).", "r²SCAN single point with band energies, 2 runs (16 atoms, 30 k-points): 6 s (bands at 29 k-points) and 12 s (bands at 64 k-points) on 16 vCPUs (AMD EPYC).", "r²SCAN single point with band energies (16 atoms, 30 k-points, bands at 15 k-points): 24 s on 4 vCPUs (AMD EPYC).", "r²SCAN+SOC single point with band energies, 2 runs (16 atoms, 30 k-points): 20 s (bands at 31 k-points) and 94 s (bands at 134 k-points) on 16 vCPUs (AMD EPYC).", "r²SCAN+SOC single point with band energies, 3 runs (16 atoms, 30 k-points): from 3.4 min (bands at 174 k-points) to 5.6 min (bands at 175 k-points) on 16 vCPUs (Intel Xeon), summing to 13 min.", "BoltzTraP2, band interpolation and Boltzmann transport, 3 runs (16 atoms, 9 bands): from 13 s to 17 s (both of those: 647 irreducible k-points) on 4 vCPUs (Intel Xeon), summing to 44 s.", "BoltzTraP2, band interpolation and search for valleys (16 atoms, 9 bands, 129 irreducible k-points): 2 s on 4 vCPUs (AMD EPYC).", "Together these used 4.1 vCPU-hours."]}}